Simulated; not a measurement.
{"formula": "Na3AcBi2Se6", "space_group": "C2/m", "property": "electric field gradients and quadrupole couplings", "method": {"name": "r²SCAN+rVV10", "program": "dft", "known_error": "In our tests on 74 crystals, 83 quadrupole couplings of various elements lay typically 10% from the measured ones, and within 25% four times in five, though small ones can be far off."}, "notes": ["The gradients are for atoms at rest. Vzz is the tensor's principal value of largest size. A coupling is the size of eQVzz/h, for the isotope's tabulated quadrupole moment Q (Stone, IAEA, INDC(NDS)-0833, 2021, and for Bi arXiv:2503.19488). A site's number counts its element's sites in the structure's order. The gradients are calculated with harder PAW data than usual, which can change the gradients at elements other than Bi by about a tenth.", "Spin–orbit coupling is left out, which can move the gradients at and beside Bi. In our tests it moved some heavy elements' by next to nothing, and Bi's in Bi₂Se₃ by over half.", "The remaining notes are on the crystal's structure and ground state.", "Without spin–orbit coupling, the gap in r²SCAN+rVV10 of a compound of Pb, Bi or Po can be far wider than the real one, as it is in PbTe and Bi₂Te₃.", "With spin–orbit coupling a gap in r²SCAN+rVV10 is usually too narrow, so it needn't be nearer the real one than the gap without."], "caution": "Some of these results are doubtful; see the notes after them.", "structure": {"cell": {"a": 7.407, "b": 12.842, "c": 7.388, "beta": 109.53}, "sites": [["Na", "2a", 0, 0, 0], ["Na", "4g", 0, 0.3323, 0], ["Bi", "4h", 0, 0.167, 0.5], ["Ac", "2d", 0, 0.5, 0.5], ["Se", "4i", 0.2354, 0, 0.7469], ["Se", "8j", 0.2454, 0.1738, 0.2562]], "relaxed_in": "r²SCAN+rVV10", "starting_structure": "a calculated one from the Alexandria database"}, "values": {"sites": {"Na1": {"Vzz_1e21_V_per_m2": -0.61, "asymmetry": 0.21, "isotope": "23Na", "quadrupole_coupling_size_MHz": 1.54, "highest_NQR_line_MHz": 0.776}, "Na2": {"Vzz_1e21_V_per_m2": 0.29, "asymmetry": 0.44, "isotope": "23Na", "quadrupole_coupling_size_MHz": 0.721, "highest_NQR_line_MHz": 0.372}, "Bi": {"Vzz_1e21_V_per_m2": -0.6, "asymmetry": 0.99, "isotope": "209Bi", "quadrupole_coupling_size_MHz": 6.1, "highest_NQR_line_MHz": 0.931}, "Ac": {"Vzz_1e21_V_per_m2": 7.15, "asymmetry": 0.27}, "Se1": {"Vzz_1e21_V_per_m2": -15.0, "asymmetry": 0.01}, "Se2": {"Vzz_1e21_V_per_m2": -15.7, "asymmetry": 0.06}}}, "ground_state": {"method": "r²SCAN+rVV10", "program": "dft", "energy_above_hull_meV_per_atom": 1, "magnetic_order": "none"}, "notes_on_the_results": {"notes": ["By Löwdin's projections, Bi's p orbital along the axis of Vzz holds 0.74 electrons, and the two across it 0.74 each on average. These counts move charge from anions to cations, so they compare only between sites with like neighbours, and to about 0.03 electron. In our tests an imbalance of under 0.2 electron followed the gradient poorly.", "Where the asymmetry is near 1, Vzz's sign and axis say little."]}, "run_times": {"this_property": ["r²SCAN+rVV10 single point with electric field gradients (12 atoms, 5×5×5 k-mesh, 800 eV cutoff): 53 s on 16 vCPUs (Intel Xeon).", "r²SCAN+rVV10 single point (12 atoms, 5×5×5 k-mesh): 27 s on 16 vCPUs (Intel Xeon).", "Together these used 21 vCPU-minutes."]}}